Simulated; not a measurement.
{"subject": "A step of wet etching: the Si–Si bond of SiF₃–SiH₂CH₃, attacked in water by H₂O₂, as an oxidant, with 3 further water molecules", "context": "The cluster is a free molecule that stands for one site of carbon-doped silicon, with no lattice to hold it. The etchant is met in peroxide baths. Clusters and etchants are crossed systematically, so this needn't be a workable etch, and one step's rate isn't a film's etch rate.", "cluster_smiles": "C[SiH2:2][Si:1](F)(F)F", "etchant_smiles": "[OH:3][OH:4]", "numbered_atoms": "1 is the centre, 2 leaves it, and 3 or an atom like it attacks, and parts from 4. Protons on N, O, S and halogens are free to move, so the names are of the starting forms.", "total_charge": 0, "method": {"search": "A learned potential (OrbMol-v2), with a correction for the solvent that we fitted to DFT, searched at random for the complexes, intermediates and saddles, with protons passing directly or by way of the other molecules. It kept only paths on which the named etchant breaks the named bond, though a water may bind the centre too, and which leave the cluster's other bonds whole. So an attack by another of the molecules, on another bond or on a capping group may be faster. Most of that search ran on a quicker network that we taught to copy the potential, which then refined the lowest. All structures are closed shells, so no path by way of radicals, or of the solid's own electrons and holes, was searched.", "structures_and_vibrations": "B3LYP-D4 in PySCF, in a C-PCM continuum of water with SMD's radii (but at least 2 Å for metals), then converged the lowest candidates, followed each saddle downhill to both its ends by relaxations in short steps, and gave the vibrations, by differences of its forces. Its basis is def2-SVP on H to F, and def2-TZVP on heavier atoms without the main groups' f functions, with diffuse functions on N, chalcogens and halogens. Every structure, vibration and energy here is from DFT or beyond. ", "energies": "Final energies are single points by PySCF, in the def2-TZVPD basis with density fitting, in SMD's continuum of water at 25 °C, with SMD18's radii for Br and I and at least 2 Å for each metal. Elements past Kr have def2's scalar-relativistic core potentials, and there is no other relativity, no spin–orbit coupling and no counterpoise correction. The second continuum is C-PCM, with 1.2 times the van der Waals radii (1.32 Å for H, and at least 2.4 Å for metals) and no surface tensions. The values in a vacuum are on the same structures. There most ions with two or more negative charges don't bind their last electrons, which only the basis holds in. CCSD(T) is a composite estimate of its basis limit in a vacuum, with ωB97M-V's solvation energy added: Hartree–Fock in quadruple zeta, MP2's correlation extrapolated from triple and quadruple zeta (both by PySCF), and Psi4's DLPNO-CCSD(T) less its local MP2 in triple zeta, with its normal cut-offs, but for a tight one on pairs and looser ones on triples. The bases are jun-cc-pV(n+d)Z for H, B to F and Al to Cl, cc-pwCVnZ for the d block, and aug-cc-pwCVnZ less its highest diffuse shell for the heavier p block, with core potentials from Cu on. The d block's outer cores and the heavier p block's d shells are correlated, and other cores are frozen. On 14 small reactions of ours, the local approximation was 0.014 eV (0.6% of their mean size) from canonical CCSD(T) on average, and at most 0.04 eV (3%), and bound every complex a little too weakly.", "charges_and_bond_orders": "Charges, Wiberg's bond orders (both in intrinsic atomic orbitals) and frontier levels are ωB97M-V's in SMD. Atoms are numbered by their lines in that point's own structure, and angles are in degrees.", "free_energies": "A free energy adds to each method's energy the zero-point and thermal terms of a rigid rotor and harmonic oscillator, with Grimme's free-rotor entropy for soft modes, at 1 mol/L. Each state is the lowest arrangement that was found for it, with no symmetry number or entropy of conformers, so values are for one bond. Changes of conformer and of hydrogen bonds, the moves of protons away from an intermediate's centre or within the reactants' and products' complexes, and a metal's uptake of water are all taken to be fast.", "barriers_and_rates": "The barrier is the largest rise in free energy along the path, from the separate reactants, their complex, or any intermediate that is reached before that rise's top. B3LYP-D4, with estimated thermal terms, judges which minima off the path are so reached. But where such a minimum seemed deep enough to raise the barrier, and its way in lay within about 30 kJ/mol of that top, ωB97M-V at 25 °C settles it for all methods. Every method's barrier is along the path that is lowest by ωB97M-V, which needn't be its own lowest. Rates are Eyring's, with no tunnelling or recrossing. The continuum is that of pure water at 25 °C at every temperature, which is a rough stand-in for a hot or concentrated bath, and its own entropy is counted in the energy. Bringing molecules together costs a gas's entropy here, so a barrier from the separate reactants probably grows too fast with temperature, by roughly 15 kJ/mol in 100 K, and these rates give no reliable activation energy."}, "known_errors": "These calculations missed their check against measurements, in every method. On 31 measured rates of molecules in water, ωB97M-V's barriers are 13 kJ/mol (17%) off on average, which is over a hundredfold in rate. It orders 49 of 53 clearly different pairs of molecules' rates rightly, but its differences are about as far off as the measured ones are large. Against 19 etch rates of Si, Ge and their compounds, each taken as one site's barrier, it's 27 kJ/mol (30%) off, and orders only 16 of 21 clear pairs rightly, so it doesn't predict selectivities. Its 22 activation energies are 30 kJ/mol (51%) too low on average. No molecule tested an oxidation, fluoride's attack on Si, or any bond of Si or Ge but Si–O, and nothing tested HfO₂, ZrO₂, a low-k film or any III–V compound but AlN. For Si–Si and Si–H bonds, ωB97M-V's barriers are 4 kJ/mol (5%) off on average against five etch rates of silicon, in baths with no oxidant. In our oxidations by peroxides, ωB97M-V is on average 14 kJ/mol (about 12% of the barrier) above CCSD(T) at 100 highest saddles whose O–O is over 1.7 Å, by up to 49, but on average level with it at 292 shorter ones. So a barrier with a long O–O is probably too high, and its choice between two mechanisms with unlike O–O lengths is unreliable. The products' complex is the lowest oxidised form that was found, which may lie further steps beyond the last saddle. In our own tests, three new searches in place of the one, with an earlier and less thorough way of following them up, moved 102 barriers by 4 kJ/mol (6%) on average, 13 of them by over 10, and by at most 26. Converging and vibrating the structures again in a triple-zeta basis on every atom moved 21 smaller cases' barriers by 1.2 kJ/mol (1.4%) on average, and by at most 4. The forces leave out the grid's response. Adding it, on a finer grid, moved 34 structures' free energies by 0.3 kJ/mol on average (0.4% of a typical barrier), and by at most 3.", "separate_reactants": {"about": "The zero of every level is the cluster alone at 1 mol/L, and the etchant together with its waters at 1 mol/L, each in the continuum.", "cluster": {"centre": "Si3", "centre's_charge": 1.68, "centre's_neighbours": [{"atoms": "Si3–Si2", "group": "SiH₂(C), which leaves", "length_ang": 2.337, "bond_order": 0.92, "charge": 0.59}, {"atoms": "Si3–F4", "group": "F", "length_ang": 1.607, "bond_order": 0.65, "charge": -0.58, "hydrogen_bonds_accepted": 0, "angle_from_the_leaving_atom": 114}, {"atoms": "Si3–F5", "group": "F", "length_ang": 1.607, "bond_order": 0.64, "charge": -0.58, "hydrogen_bonds_accepted": 0, "angle_from_the_leaving_atom": 114}, {"atoms": "Si3–F6", "group": "F", "length_ang": 1.607, "bond_order": 0.64, "charge": -0.58, "hydrogen_bonds_accepted": 0, "angle_from_the_leaving_atom": 114}], "highest_filled_eV": -10.921, "lowest_empty_eV": 0.886}, "etchant_with_its_waters": {"molecules": "H₂O₂ + 3 H₂O", "highest_filled_eV": -10.452}}, "mechanism": "oxidation in several steps", "lowest_path_found": [{"point": "the reactants' complex", "molecules": "Si₂CH₅F₃ + H₂O₂ + 3 H₂O", "free_energy_at_25_C_kJ_per_mol": {"ωB97M-V": 27.1, "PBE0-D3(BJ)": 31.7, "r²SCAN-D4": 25.5, "LC-ωPBE-D3(BJ)": 32.2, "CCSD(T)": 33.6, "ωB97M-V in C-PCM": 27.2}, "energy_without_thermal_terms_by_ωB97M-V_kJ_per_mol": -25.4, "centre": "Si3", "centre's_charge": 1.64, "centre's_neighbours": [{"atoms": "Si3–Si2", "group": "SiH₂(C), which leaves", "length_ang": 2.333, "bond_order": 0.91, "charge": 0.6}, {"atoms": "Si3–F4", "group": "F", "length_ang": 1.608, "bond_order": 0.64, "charge": -0.58, "hydrogen_bonds_accepted": 0, "angle_from_the_leaving_atom": 119}, {"atoms": "Si3–F5", "group": "F", "length_ang": 1.61, "bond_order": 0.63, "charge": -0.57, "hydrogen_bonds_accepted": 0, "angle_from_the_leaving_atom": 117}, {"atoms": "Si3–F6", "group": "F", "length_ang": 1.622, "bond_order": 0.62, "charge": -0.59, "hydrogen_bonds_accepted": 0, "angle_from_the_leaving_atom": 109}], "imaginary_modes_counted_as_real_per_cm": ["22i"]}, {"point": "saddle 1", "what": "Between the two ends of its descents, Si3–O7 forms and H17 moves from O7 to O11.", "unstable_mode_per_cm": "454i", "that_mode_mostly_changes": ["O11–H17", "O7–H17"], "free_energy_at_25_C_kJ_per_mol": {"ωB97M-V": 38.1, "PBE0-D3(BJ)": 35.1, "r²SCAN-D4": 22.3, "LC-ωPBE-D3(BJ)": 38.5, "CCSD(T)": 49.5, "ωB97M-V in C-PCM": 42.3}, "energy_without_thermal_terms_by_ωB97M-V_kJ_per_mol": -12.6, "note": "By ωB97M-V, with the thermal terms, it lies under a neighbouring minimum, and so is no barrier from that side.", "centre": "Si3", "centre's_charge": 1.62, "centre's_neighbours": [{"atoms": "Si3–Si2", "group": "SiH₂(C), which leaves", "length_ang": 2.359, "bond_order": 0.88, "charge": 0.54}, {"atoms": "Si3–F4", "group": "F", "length_ang": 1.644, "bond_order": 0.59, "charge": -0.59, "hydrogen_bonds_accepted": 0, "angle_from_the_leaving_atom": 125}, {"atoms": "Si3–F5", "group": "F", "length_ang": 1.632, "bond_order": 0.6, "charge": -0.6, "hydrogen_bonds_accepted": 0, "angle_from_the_leaving_atom": 124}, {"atoms": "Si3–F6", "group": "F", "length_ang": 1.688, "bond_order": 0.52, "charge": -0.64, "hydrogen_bonds_accepted": 0, "angle_from_the_leaving_atom": 92}, {"atoms": "Si3–O7", "group": "OH(O)", "length_ang": 1.897, "bond_order": 0.42, "charge": -0.45, "hydrogen_bonds_accepted": 0, "angle_from_the_leaving_atom": 88}], "other_changing_bonds": [{"atoms": "O7–H17", "length_ang": 1.198, "bond_order": 0.43}, {"atoms": "O11–H17", "length_ang": 1.215, "bond_order": 0.41}]}, {"point": "intermediate 1", "what": "an adduct", "molecules": "Si₂CH₆O₂F₃⁻ + H₃O⁺ + 2 H₂O", "free_energy_at_25_C_kJ_per_mol": {"ωB97M-V": 38.4, "PBE0-D3(BJ)": 36.5, "r²SCAN-D4": 24.5, "LC-ωPBE-D3(BJ)": 38.8, "CCSD(T)": 49.7, "ωB97M-V in C-PCM": 51.6}, "energy_without_thermal_terms_by_ωB97M-V_kJ_per_mol": -19.6, "centre": "Si3", "centre's_charge": 1.63, "centre's_neighbours": [{"atoms": "Si3–Si2", "group": "SiH₂(C), which leaves", "length_ang": 2.36, "bond_order": 0.86, "charge": 0.52}, {"atoms": "Si3–F4", "group": "F", "length_ang": 1.705, "bond_order": 0.5, "charge": -0.64, "hydrogen_bonds_accepted": 0, "angle_from_the_leaving_atom": 90}, {"atoms": "Si3–F5", "group": "F", "length_ang": 1.659, "bond_order": 0.57, "charge": -0.59, "hydrogen_bonds_accepted": 1, "angle_from_the_leaving_atom": 123}, {"atoms": "Si3–F6", "group": "F", "length_ang": 1.64, "bond_order": 0.6, "charge": -0.6, "hydrogen_bonds_accepted": 0, "angle_from_the_leaving_atom": 127}, {"atoms": "Si3–O7", "group": "O(O)", "length_ang": 1.812, "bond_order": 0.5, "charge": -0.53, "hydrogen_bonds_accepted": 1, "angle_from_the_leaving_atom": 88}]}, {"point": "saddle 2", "what": "Between the two ends of its descents, Si2–O7 forms, Si3–Si2 breaks, O7–O8 breaks and H19 moves from O9 to O8.", "unstable_mode_per_cm": "347i", "that_mode_mostly_changes": ["O7–O8", "Si2–O7"], "free_energy_at_25_C_kJ_per_mol": {"ωB97M-V": 71.1, "PBE0-D3(BJ)": 57.5, "r²SCAN-D4": 22.6, "LC-ωPBE-D3(BJ)": 86.9, "CCSD(T)": 74.8, "ωB97M-V in C-PCM": 83.1}, "energy_without_thermal_terms_by_ωB97M-V_kJ_per_mol": 10.2, "centre": "Si3", "centre's_charge": 1.71, "centre's_neighbours": [{"atoms": "Si3–Si2", "group": "SiH₂(C), which leaves", "length_ang": 2.427, "bond_order": 0.7, "charge": 0.54}, {"atoms": "Si3–F4", "group": "F", "length_ang": 1.657, "bond_order": 0.55, "charge": -0.59, "hydrogen_bonds_accepted": 1, "angle_from_the_leaving_atom": 95}, {"atoms": "Si3–F5", "group": "F", "length_ang": 1.675, "bond_order": 0.54, "charge": -0.59, "hydrogen_bonds_accepted": 1, "angle_from_the_leaving_atom": 170}, {"atoms": "Si3–F6", "group": "F", "length_ang": 1.649, "bond_order": 0.57, "charge": -0.6, "hydrogen_bonds_accepted": 0, "angle_from_the_leaving_atom": 94}, {"atoms": "Si3–O7", "group": "O(O)", "length_ang": 1.686, "bond_order": 0.7, "charge": -0.57, "hydrogen_bonds_accepted": 0, "angle_from_the_leaving_atom": 76}], "other_changing_bonds": [{"atoms": "Si2–O7", "length_ang": 2.587, "bond_order": 0.14}, {"atoms": "O7–O8", "length_ang": 1.603, "bond_order": 0.8}, {"atoms": "O8–H19", "length_ang": 1.546, "bond_order": 0.18}, {"atoms": "O9–H19", "length_ang": 1.028, "bond_order": 0.65}]}, {"point": "the products' complex", "molecules": "Si₂CH₆O₂F₃⁻ + H₃O⁺ + 2 H₂O", "free_energy_at_25_C_kJ_per_mol": {"ωB97M-V": -533.9, "PBE0-D3(BJ)": -511.7, "r²SCAN-D4": -534.1, "LC-ωPBE-D3(BJ)": -525.9, "CCSD(T)": -533.3, "ωB97M-V in C-PCM": -525.2}, "energy_without_thermal_terms_by_ωB97M-V_kJ_per_mol": -600.9, "centre": "Si3", "centre's_charge": 2.0, "centre's_neighbours": [{"atoms": "Si3–Si2", "group": "SiH₂(C)(O), which leaves", "length_ang": 3.078, "bond_order": 0, "charge": 1.24}, {"atoms": "Si3–F4", "group": "F", "length_ang": 1.698, "bond_order": 0.51, "charge": -0.65, "hydrogen_bonds_accepted": 0}, {"atoms": "Si3–F5", "group": "F", "length_ang": 1.639, "bond_order": 0.59, "charge": -0.6, "hydrogen_bonds_accepted": 0}, {"atoms": "Si3–F6", "group": "F", "length_ang": 1.726, "bond_order": 0.47, "charge": -0.62, "hydrogen_bonds_accepted": 1}, {"atoms": "Si3–O8", "group": "O(Si)", "length_ang": 1.647, "bond_order": 0.7, "charge": -1.02, "hydrogen_bonds_accepted": 0}, {"atoms": "Si3–O10", "group": "OH", "length_ang": 1.686, "bond_order": 0.66, "charge": -0.85, "hydrogen_bonds_accepted": 1}]}], "barrier": {"at_25_C_kJ_per_mol": {"ωB97M-V": 71.1, "PBE0-D3(BJ)": 57.5, "r²SCAN-D4": 25.5, "LC-ωPBE-D3(BJ)": 86.9, "CCSD(T)": 74.8, "ωB97M-V in C-PCM": 83.1}, "range_over_the_methods_kJ_per_mol": 61.4, "that_range_as_percent_of_ωB97M-V's_barrier": 86, "by_ωB97M-V_it_runs": "from the separate reactants to saddle 2", "its_parts_by_ωB97M-V_kJ_per_mol": {"energy_in_a_vacuum": -10.2, "the_continuum": 20.4, "zero_point_energy": 3.6, "thermal_enthalpy": -3.1, "minus_T_times_entropy": 60.4}, "the_same_rise_by_the_structures'_B3LYP-D4_kJ_per_mol": 56.0}, "rates": [{"celsius": 25, "barrier_by_ωB97M-V_kJ_per_mol": 71.1, "log10_of_the_rate_per_second_with_1_mol_per_L_of_etchant": {"ωB97M-V": 0.3, "PBE0-D3(BJ)": 2.7, "r²SCAN-D4": 8.3, "LC-ωPBE-D3(BJ)": -2.4, "CCSD(T)": -0.3, "ωB97M-V in C-PCM": -1.8}, "log10_of_the_dilute_rate_constant_from_the_separate_reactants_by_ωB97M-V_L_per_mol_s": 0.3}, {"celsius": 80, "barrier_by_ωB97M-V_kJ_per_mol": 82.5, "log10_of_the_rate_per_second_with_1_mol_per_L_of_etchant": {"ωB97M-V": 0.7, "PBE0-D3(BJ)": 2.7, "r²SCAN-D4": 7.7, "LC-ωPBE-D3(BJ)": -1.7, "CCSD(T)": 0.1, "ωB97M-V in C-PCM": -1.1}}], "other_minima": [{"point": "intermediate 2", "what": "an adduct", "molecules": "Si₂CH₇OF₃ + H₂O₂ + 2 H₂O", "free_energy_at_25_C_kJ_per_mol": {"ωB97M-V": 32.9, "PBE0-D3(BJ)": 34.8, "r²SCAN-D4": 29.2, "LC-ωPBE-D3(BJ)": 34.4, "CCSD(T)": 42.0, "ωB97M-V in C-PCM": 39.5}, "energy_without_thermal_terms_by_ωB97M-V_kJ_per_mol": -29.7, "centre": "Si3", "centre's_charge": 1.62, "centre's_neighbours": [{"atoms": "Si3–Si2", "group": "SiH₂(C), which leaves", "length_ang": 2.343, "bond_order": 0.9, "charge": 0.55}, {"atoms": "Si3–F4", "group": "F", "length_ang": 1.687, "bond_order": 0.53, "charge": -0.63, "hydrogen_bonds_accepted": 0, "angle_from_the_leaving_atom": 93}, {"atoms": "Si3–F5", "group": "F", "length_ang": 1.634, "bond_order": 0.6, "charge": -0.6, "hydrogen_bonds_accepted": 0, "angle_from_the_leaving_atom": 125}, {"atoms": "Si3–F6", "group": "F", "length_ang": 1.649, "bond_order": 0.58, "charge": -0.58, "hydrogen_bonds_accepted": 1, "angle_from_the_leaving_atom": 123}, {"atoms": "Si3–O11", "group": "OH₂", "length_ang": 1.933, "bond_order": 0.39, "charge": -0.72, "hydrogen_bonds_accepted": 0, "angle_from_the_leaving_atom": 91}]}], "net_reaction": {"about": "That bond's reaction with the neutral reagent, between separate molecules in the continuum with no explicit water, each at 1 mol/L but for water, which is pure. The path's own products may differ from these, as by taking up water. Against eight measured equilibria, ωB97M-V's net reactions are 28 kJ/mol (109%) too favourable for the four in which HF replaces a borate's OH, and 6 (47%) off on average for the rest.", "smiles": "C[SiH2][Si](F)(F)F + OO >> C[SiH2]O[Si](F)(F)F + O", "free_energy_at_25_C_kJ_per_mol": {"ωB97M-V": -545.6, "PBE0-D3(BJ)": -521.9, "r²SCAN-D4": -539.0, "LC-ωPBE-D3(BJ)": -534.7, "CCSD(T)": -559.4, "ωB97M-V in C-PCM": -548.1}, "energy_without_thermal_terms_by_ωB97M-V_kJ_per_mol": -562.6}, "other_saddles_or_held_points": {"about": "These are the structures' own B3LYP-D4 energies, with no thermal terms, above the reactants' complex. None is on the paths above.", "list": [{"between": ["intermediate 2", "an adduct"], "is_a_saddle": true, "energy_kJ_per_mol": 7.1, "changing_bonds_ang": ["O–H 1.27", "O–H 1.15"]}, {"between": ["the reactants' complex", "intermediate 2"], "is_a_saddle": false, "energy_kJ_per_mol": 14.2, "changing_bonds_ang": ["Si–O 3.37"]}]}, "starts_in_the_search": 8774, "series": ["SiF₃ bound to a substituted Si, in which what changes is the group that leaves", "SiF₃–SiH₂CH₃ with each etchant"], "structures_ang": {"the separate cluster": ["C 1.265 -0.361 1.162", "Si 0.068 0.834 0.375", "Si -1.161 -0.265 -1.282", "F -2.265 0.652 -2.006", "F -0.260 -0.838 -2.483", "F -1.983 -1.541 -0.752", "H 1.856 0.158 1.933", "H 0.724 -1.195 1.637", "H 1.955 -0.772 0.408", "H -0.937 1.368 1.327", "H 0.738 1.961 -0.320"], "the reactants' complex": ["C -1.822 -1.073 -2.862", "Si -1.158 -2.161 -1.499", "Si -1.402 -1.095 0.562", "F -0.171 -1.120 1.598", "F -1.952 0.418 0.536", "F -2.558 -1.840 1.421", "O 0.547 0.178 -0.825", "O 0.521 1.605 -1.006", "O 2.239 1.218 2.635", "O -0.018 2.432 1.550", "O 2.850 -0.239 0.416", "H -2.887 -0.849 -2.688", "H -1.732 -1.588 -3.831", "H -1.266 -0.125 -2.911", "H 0.272 -2.518 -1.658", "H -1.941 -3.422 -1.392", "H 1.446 0.012 -0.408", "H -0.890 2.077 1.792", "H 1.990 0.666 3.392", "H 1.402 1.647 2.343", "H 0.289 1.943 -0.103", "H -0.083 3.389 1.695", "H 2.707 0.276 1.252", "H 3.619 0.170 -0.009"], "saddle 1": ["C -2.187 -2.430 -2.456", "Si -0.830 -1.682 -1.402", "Si -1.546 0.361 -0.463", "F -1.460 0.754 1.130", "F -2.033 1.654 -1.332", "F -3.124 -0.209 -0.283", "O 0.235 0.982 -0.663", "O 0.550 2.345 -0.293", "O 2.765 0.401 2.351", "O 0.639 2.123 2.431", "O 2.198 -0.295 -0.084", "H -2.471 -1.743 -3.270", "H -3.082 -2.635 -1.850", "H -1.845 -3.376 -2.906", "H 0.412 -1.512 -2.201", "H -0.499 -2.585 -0.262", "H 1.208 0.342 -0.385", "H -0.223 1.687 2.542", "H 2.665 -0.325 2.986", "H 2.014 1.017 2.529", "H 0.603 2.308 0.700", "H 0.607 2.920 2.983", "H 2.470 -0.053 0.866", "H 2.935 -0.049 -0.667"], "intermediate 1": ["C 0.177 1.741 -1.467", "Si -0.772 0.157 -1.816", "Si -2.167 -0.346 0.019", "F -3.203 0.928 -0.437", "F -1.984 0.335 1.520", "F -3.419 -1.405 0.043", "O -1.001 -1.664 0.453", "O -1.346 -2.428 1.652", "O 0.591 1.169 2.377", "O 1.356 -0.982 1.191", "O 2.962 -0.540 -0.779", "H -0.516 2.571 -1.252", "H 0.801 2.024 -2.330", "H 0.833 1.607 -0.593", "H -1.648 0.334 -3.009", "H 0.184 -0.936 -2.143", "H 0.447 -1.289 0.821", "H -1.604 -3.284 1.268", "H -0.363 1.087 2.187", "H 0.871 1.977 1.917", "H 1.988 -0.792 0.410", "H 1.153 -0.098 1.669", "H 2.772 0.312 -1.207", "H 3.888 -0.477 -0.493"], "saddle 2": ["C -1.857 -2.181 0.874", "Si -0.759 -1.430 2.200", "Si 0.867 0.178 1.387", "F 1.560 -0.859 0.297", "F 1.761 1.477 0.819", "F 1.742 0.159 2.786", "O -0.626 0.872 1.028", "O -0.762 2.257 0.231", "O -0.103 1.536 -2.143", "O -0.031 -1.038 -2.108", "O 2.368 2.148 -1.806", "H -2.488 -1.409 0.406", "H -1.240 -2.644 0.086", "H -2.513 -2.960 1.295", "H 0.050 -2.528 2.819", "H -1.593 -0.875 3.305", "H -0.133 0.511 -2.153", "H -1.721 2.379 0.350", "H -0.453 1.836 -1.224", "H 0.892 1.785 -2.127", "H -0.884 -1.446 -1.888", "H 0.542 -1.227 -1.342", "H 2.381 1.907 -0.858", "H 3.002 1.551 -2.234"], "the products' complex": ["C 0.337 0.509 2.089", "Si -0.444 -1.164 2.306", "Si -0.511 -2.186 -0.598", "F 0.557 -3.475 -0.873", "F -1.757 -3.132 -1.087", "F -1.636 -0.885 -0.444", "O -1.889 1.778 -0.822", "O -0.150 -2.146 1.008", "O 2.256 2.276 -0.525", "O 0.324 -1.241 -1.718", "O 0.353 1.307 -1.972", "H 1.426 0.408 1.949", "H 0.161 1.129 2.984", "H -0.083 1.032 1.216", "H -1.908 -1.041 2.533", "H 0.142 -1.860 3.480", "H -2.616 2.009 -1.422", "H 2.269 1.847 0.347", "H 3.136 2.110 -0.900", "H -0.534 1.609 -1.555", "H 1.102 -1.673 -2.101", "H 1.114 1.678 -1.399", "H -2.010 0.827 -0.613", "H 0.361 0.285 -1.883"], "intermediate 2": ["C 1.689 2.222 -1.405", "Si 1.952 0.487 -2.056", "Si 0.982 -1.235 -0.798", "F 1.421 -2.411 -1.924", "F 1.722 -2.037 0.418", "F -0.610 -1.647 -0.920", "O -2.922 -1.662 0.703", "O -2.901 -0.470 1.509", "O -0.587 -1.001 2.859", "O -1.613 1.512 0.052", "O 0.458 0.005 0.588", "H 2.174 2.958 -2.067", "H 2.116 2.327 -0.396", "H 0.616 2.460 -1.351", "H 1.416 0.355 -3.440", "H 3.405 0.164 -2.122", "H -2.156 -1.545 0.101", "H -2.149 -0.644 2.134", "H -2.239 0.894 0.495", "H -0.431 -1.943 3.039", "H -0.367 -0.539 3.684", "H -1.858 1.498 -0.887", "H 0.160 -0.399 1.451", "H -0.279 0.650 0.332"]}, "run_times": ["search by a learned potential (OrbMol-v2) plus a model of solvation (24 atoms): 649 s on 32 vCPUs (AMD EPYC).", "convergence of saddles, with the descents to their ends, by B3LYP-D4 in C-PCM water, in PySCF, 4 runs (24 atoms): 384 to 590 s each on 8 vCPUs (AMD EPYC).", "relaxation of the lowest candidates by B3LYP-D4 in C-PCM water, in PySCF, 5 runs (24 atoms): 344 to 582 s each on 8 vCPUs (AMD EPYC, Intel Xeon).", "vibrations by B3LYP-D4 in C-PCM water, in PySCF, 6 runs (24 atoms): 575 to 865 s each on 16 vCPUs (AMD EPYC, Intel Xeon).", "search by a learned potential (OrbMol-v2) plus a model of solvation, 3 runs (11 to 13 atoms): 44 to 121 s each on 16 vCPUs (AMD EPYC, Intel Xeon).", "relaxation of the lowest candidates by B3LYP-D4 in C-PCM water, in PySCF, 5 runs (3 to 13 atoms): 17 to 229 s each on 4 vCPUs (AMD EPYC, Intel Xeon).", "vibrations by B3LYP-D4 in C-PCM water, in PySCF, 5 runs (3 to 13 atoms): 7 to 262 s each on 4 vCPUs (AMD EPYC, Intel Xeon).", "search by a learned potential (OrbMol-v2) plus a model of solvation, 2 runs (3 to 4 atoms): 10 to 60 s each on 4 vCPUs (AMD EPYC).", "def2-TZVPD single points in PySCF, in four functionals in SMD water, and in ωB97M-V also in C-PCM and a vacuum, 11 runs (3 to 24 atoms): 18 to 1,220 s each on 4 vCPUs (AMD EPYC, Intel Xeon)."]}